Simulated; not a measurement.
{"formula": "ScTi5Ga6", "space_group": "C2/m", "property": "plasma frequency and Fermi velocity", "method": {"name": "r²SCAN", "program": "The DFT code and BoltzTraP2 26.3.1", "known_error": "In our tests on 28 metals, its plasma frequencies missed the measured ones by 13% in the median and were mostly too high, most of all in the magnets Fe and FeSn, at 1.7 and 2.6 times the measured."}, "notes": ["BoltzTraP2 interpolated the bands from 6253 irreducible k-points. The sums over the Fermi surface are at 300 K, without spin–orbit coupling. The plasma frequency is Drude's, unscreened. All electrons are taken to have one mean free path λ, which isn't calculated. Correlations that make electrons heavier are left out.", "These are the figures of the magnetic order that is given, and can change much with that order.", "The remaining notes are on the crystal's structure and ground state.", "r²SCAN can give a metal moments that are too large, or that the real one lacks, and can choose the wrong order."], "caution": "The crystal's structure or ground state is in some doubt; see the notes after the results.", "values": {"plasma_frequency_eV": 3.51, "rms_fermi_velocity_1e5_m_per_s": 3.55, "resistivity_times_mean_free_path_1e-16_ohm_m2": 16.0, "lowest_plasma_frequency_eV": 2.98, "highest_plasma_frequency_eV": 3.81, "resistivity_times_mean_free_path_along_best_axis_1e-16_ohm_m2": 13.7, "resistivity_times_mean_free_path_along_worst_axis_1e-16_ohm_m2": 20.6, "spin_polarisation_of_current_percent": 10}, "structure": {"cell": {"a": 13.853, "b": 5.666, "c": 4.885, "beta": 90.41}, "sites": [["Sc", "2a", 0, 0, 0], ["Ti", "2b", 0, 0.5, 0], ["Ti", "4i", 0.1676, 0, 0.6597], ["Ti", "4i", 0.3336, 0, 0.3336], ["Ga", "4h", 0, 0.2578, 0.5], ["Ga", "8j", 0.1694, 0.2539, 0.1651]], "relaxed_in": "r²SCAN", "starting_structure": "a calculated one from the Alexandria database"}, "ground_state": {"method": "r²SCAN", "program": "dft", "energy_above_hull_meV_per_atom": 29, "magnetic_order": "ferromagnetic", "kind_of_order_is_decided_in_this_method": false}, "notes_on_the_results": {"notes": ["The plasma frequency is 3.81 eV along b, 3.69 at 11° from [10−1] and 2.98 at 31° from the normal to the ab plane, with a root mean square of 3.51.", "The resistivity times λ is 13.7 × 10⁻¹⁶ Ω m² along b, 15.3 at 14° from [10−1] and 20.6 at 33° from the normal to the ab plane, with a harmonic mean of 16.0.", "The mean plasma frequency is 2.60 eV for the majority spin and 2.36 eV for the minority spin, which add in squares. In these sums the two spins have 0.29 and 0.31 states per eV and atom, with root-mean-square velocities of 3.77 and 3.32 × 10⁵ m/s. With one relaxation time, the current's spin polarisation is 10%, in favour of the majority spin.", "The remaining notes are on the crystal's structure and ground state.", "The magnetic order is undecided, since the lowest states are too close to rank with confidence."]}, "run_times": {"this_property": ["r²SCAN single point with band energies, 17 runs (12 atoms, 480 k-points, spin-polarised): from 36 s (bands at 114 k-points) to 79 s (bands at 894 k-points) on 16 vCPUs (AMD EPYC), summing to 18 min.", "BoltzTraP2, band interpolation and Boltzmann transport, 4 runs (12 atoms): from 7 s (17 bands, 114 irreducible k-points) to 47 s (17 bands, 2,187 irreducible k-points) on 4 vCPUs (AMD EPYC), summing to 75 s.", "BoltzTraP2, band interpolation and Boltzmann transport (12 atoms, 17 bands, 6,253 irreducible k-points): 2.2 min on 32 vCPUs (AMD EPYC).", "Together these used 6.0 vCPU-hours."]}}